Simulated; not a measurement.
{"formula": "Sc4CoAg", "space_group": "F-43m", "property": "orbital make-up of the electronic states", "method": {"name": "r²SCAN, with Löwdin's projections of the states", "program": "our DFT code", "known_error": "In our tests on 61 crystals, our DFT code and VASP agreed within 0.05 eV on a centre and 1 point on a share nine times in ten, but another choice of orbitals often changes a share by 10 to 60% of itself, and typically moves a centre by 0.1 eV, or by 0.3 for an early metal's d and 0.7 for a metal's p."}, "notes": ["Our DFT code projects the states on free atoms' orbitals, made orthogonal by Löwdin's method, and our own script averages over energy, so counts and shares are approximate.", "A shell's centre is the mean energy of the middle 80% of its filled states, over all its element's atoms, and its marks are the means around their 10% and 90% points. Its count includes its share of the bonds, so a formally empty shell has one too.", "Energies are from the Fermi level, and states are counted down to −12 eV, or −17 for Sc 3d. A shell may have gaps between its marks, so its centre is a mean and needn't be a level. Weight in a distant band can pull a mark far out, and the centre too.", "Densities of states are of both spins, and are converged to about 5%, except beside narrow peaks and in dips. Those at the Fermi level are averaged over about 0.1 eV, so beside a steep edge they take in its tail.", "The rest of the states lies in shells that aren't named, such as most elements' outer s, or in no orbital, as between the atoms. Most metals' empty p shells aren't projected on, so their neighbours' counts and shares take in part of that weight.", "The d shell of Sc is wide enough to take in part of the neighbours' states, so its weight in the filled states and at the Fermi level can be too high.", "The remaining notes are on the crystal's structure and ground state.", "r²SCAN puts the magnetic metals Cr, Fe and Co too low in energy beside many of their compounds, so one that has been made can seem unstable, most of all where that element is among its competing phases."], "caution": "The crystal's structure or ground state is in some doubt; see the notes after the results.", "values": {"filled_shells": {"Sc 3d": {"electrons_per_atom": 1.9, "centre_eV": -1.26, "lower_mark_eV": -3.1, "upper_mark_eV": -0.1}, "Co 3d": {"electrons_per_atom": 8.0, "centre_eV": -1.62, "lower_mark_eV": -2.2, "upper_mark_eV": -0.9}, "Ag 4d": {"electrons_per_atom": 9.7, "centre_eV": -5.27, "lower_mark_eV": -5.9, "upper_mark_eV": -4.6}}, "states_at_the_fermi_level_per_eV_per_atom": 1.11, "mean_states_per_eV_per_atom_in_ranges_from_the_fermi_level": {"−1.5 to 0 eV": 0.98, "−0.3 to 0 eV": 1.2, "0 to 0.3 eV": 0.93, "0 to 1.5 eV": 1.05}, "shares_at_the_fermi_level_percent": {"Sc 3d": 72, "Co 3d": 9, "the rest": 19}, "states_at_the_fermi_level_per_eV_per_atom_of_its_element": {"Sc 3d": 1.19, "Co 3d": 0.57, "Ag 4d": 0.032}}, "structure": {"cell": {"a": 12.394}, "sites": [["Sc", "16e", 0.0999, 0.0999, 0.0999], ["Sc", "24f", 0.312, 0, 0], ["Sc", "24g", 0.5632, 0.25, 0.25], ["Co", "16e", 0.8922, 0.8922, 0.8922], ["Ag", "16e", 0.3326, 0.3326, 0.3326]], "relaxed_in": "r²SCAN", "starting_structure": "a calculated one from the Alexandria database"}, "ground_state": {"method": "r²SCAN", "program": "our DFT code", "energy_above_hull_meV_per_atom": 13, "magnetic_order": "ferromagnetic", "kind_of_order_is_decided_in_this_method": false}, "notes_on_the_results": {"notes": ["Within 1.5 eV of the Fermi level the density of states, per eV and atom and averaged over about 0.1 eV, is highest (1.59) at +1.20 eV. Within 1.5 eV of the Fermi level it is lowest (0.24) at −0.80 eV.", "The remaining notes are on the crystal's structure and ground state.", "The magnetic order is undecided, since the lowest states are too close to rank with confidence. DFT often gives a metal weak moments that the real one lacks, so this one's may not be real."]}, "run_times": {"this_property": ["Our DFT code, r²SCAN single point with density of states (24 atoms, 5×5×5 k-mesh, 9×9×9 k-mesh for the density of states, spin-polarised): 2.6 min on 16 vCPUs (AMD EPYC)."]}}